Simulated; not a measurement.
{"material": "amorphous Sb₃₂S₆₈", "family": "infrared chalcogenide glasses", "design": {"base": "S", "second": "Sb", "second_percent": 32, "third": null, "third_percent": 0, "fourth": null, "fourth_percent": 0}, "nominal_atomic_percent": {"S": 68.0, "Sb": 32.0}, "method": "A learned potential (a NEP) made 4 melts of about 100 atoms at 1400 K. The DFT code then cooled them on r²SCAN+rVV10's own forces, from 1200 to 300 K at 14 K/ps under 0.3 GPa, at Γ, with large-core PAW datasets, a cutoff of 300 eV, a smearing of 0.15 eV, steps of 7 fs and a loose convergence of the electrons. It then relaxed the atoms and the volume at 0 K, with its usual datasets. The load was chosen to bring six trial glasses near their measured densities when a learned potential cooled them. So fast a quench leaves more disorder than a real glass has, and the composition may really crystallise or unmix. The DFT code calculated the cells in r²SCAN+rVV10 at Γ, without spin. A cell counts as relaxed if no force is over 0.15 eV/Å. A learned potential proposes how the ions follow a strain or a field, and directions in which it slides are pinned. That can leave one cell's modulus a fifth too high. The moduli are Voigt's averages, an upper bound. Neighbours are counted within 0.4 Å of the sum of their covalent radii but not across four-membered rings, and their means are over the atoms. The mean bond length averages each kind of bond's median. The formation energy is from the elements' crystals, in the same build and at the same cutoff but on their own k-meshes, with no correction. The electrons' responses are plain r²SCAN's. ε∞ and the Born charges are by perturbation theory, on a shifted 2×2×2 mesh. The spectrum is the DFT code's, of independent electrons on a 2×2×2 mesh, with the empty bands raised by HSE06's shift. Tauc's line is fitted where α is 100,000 to 400,000 per cm. The index is at 1550 nm, from that spectrum alone. The index leaves out the defects' absorption, below the Tauc gap or under 0.25 eV in r²SCAN. From that cut up to the foot of the range of Tauc's fit, or to 0.2 eV above the cut if that is higher, ε₂ is capped by a curve of Tauc's form, (1 − cut/E)², which is scaled to meet the spectrum there, so that ε₂ falls to zero with no step. That shape is a choice. The index's standard error holds the cut and the cap still. A nearly gapless cell's index can be a fifth from the others'. In plain r²SCAN the mean gap of the cells is 1.57 eV at Γ, but 1.42 eV on the spectrum's mesh, so a gap at Γ can overstate a cell's band gap.", "check_against_measurements": "None of these values has been checked against measurements.", "density_g_per_cm3": {"mean": 3.612, "standard_error": 0.019, "cells": 4}, "youngs_modulus_gpa": null, "refractive_index": {"mean": 2.592, "standard_error": 0.013, "cells": 4}, "static_dielectric_constant": {"mean": 13.779, "standard_error": 0.993, "cells": 4}, "tauc_gap_ev": {"mean": 1.863, "standard_error": 0.045, "cells": 4}, "mean_coordination": {"mean": 2.36, "standard_error": 0.02, "cells": 4}, "mean_bond_length_angstrom": {"mean": 2.416, "standard_error": 0.005, "cells": 4}, "formation_energy_ev_per_atom": {"mean": -0.15, "standard_error": 0.005, "cells": 4}, "reuss_lower_bound_on_youngs_modulus_gpa": null, "neighbours": {"S": {"S": {"number": 0.603, "median_distance_angstrom": 2.061}, "Sb": {"number": 1.426, "median_distance_angstrom": 2.489}}, "Sb": {"S": {"number": 3.031, "median_distance_angstrom": 2.489}, "Sb": {"number": 0.031, "median_distance_angstrom": 2.904}}}, "spectrum": {"note": "Near and below the gap it includes the defect states that so fast a quench leaves. There one cell's transition can dominate, and so coarse a mesh can exaggerate it.", "photon_energy_ev": [0.9, 1.4, 1.9, 2.4, 2.9, 3.4, 3.9, 4.4, 4.9], "epsilon_2": [0.0, 0.0, 0.097, 1.477, 4.071, 6.471, 8.219, 9.097, 9.215]}, "each_cells_hse06_gap_between_levels_at_gamma_ev": [2.03, 1.958, 2.038, 2.17], "hse06_shift_of_the_spectrum_ev": 0.519, "each_cells_refractive_index": [2.565, 2.605, 2.62, 2.578], "notes_on_the_results": {"why_null": "Values of youngs_modulus_gpa and reuss_lower_bound_on_youngs_modulus_gpa that aren't known to be sound are left out.", "remarks": ["HSE06's highest filled and lowest empty levels at Γ may be a defect's.", "HSE06's shift is how much further apart it puts the six levels on each side of the gap, on average, than r²SCAN does.", "Tauc's line is fitted to the cells' mean r²SCAN spectrum of independent electrons, raised by HSE06's shift, where α is 100,000 to 400,000 cm⁻¹.", "The cells that have a spectrum have a mean density of 3.612 g/cm³.", "The index depends on the place and the shape of its cut. With a linear ramp from 0.2 eV below the cut to 0.2 eV above it, in place of the cap, it would be 2.593."]}, "run_times": ["melt and quench on a learned NEP in LAMMPS, and an anneal on PET-MAD-S 1.6, of which only 4 hot melts are used here, 6 runs (100 atoms): 1,162 to 1,201 s each on 4 vCPUs (AMD EPYC).", "r²SCAN+rVV10 dynamics in the DFT code, for one of a quench's four stages, 16 runs (100 atoms): 227 to 370 s each on one H100.", "r²SCAN+rVV10 relaxation, 4 runs (100 atoms): 58 to 138 s each on 8 vCPUs (AMD EPYC).", "r²SCAN optical spectrum and HSE06 levels in the DFT code, 4 runs (100 atoms): 75 to 98 s each on 16 vCPUs (AMD EPYC, Intel Xeon).", "r²SCAN+rVV10 elastic constants in the DFT code, with the ions' moves proposed by the learned potential PET-MAD-S 1.6, 4 runs (100 atoms): 171 to 260 s each on 16 vCPUs (AMD EPYC).", "r²SCAN response to a field in the DFT code, 4 runs (100 atoms): 16 to 18 s each on one H100.", "r²SCAN+rVV10 force constants in the DFT code, along moves proposed by the learned potential PET-MAD-S 1.6, 4 runs (100 atoms): 174 to 335 s each on 16 vCPUs (AMD EPYC, Intel Xeon)."]}